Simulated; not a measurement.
{"formula": "LiMg4Ru2H13", "space_group": "P6_3/mmc", "property": "lattice thermal conductivity", "of": {"temperature_K": 300}, "method": {"name": "harmonic phonons by finite displacements in r²SCAN", "program": "Our DFT code for the forces and phonopy 4.13 for the interpolation, with our own scripts for the force constants and sums", "known_error": "In our tests of r²SCAN, 11 of 136 crystals with a measured structure had an imaginary mode, and in 7 crystals whose lowest mode was at 20i to 73i cm⁻¹, VASP's lay within 9 cm⁻¹ of it."}, "notes": ["The remaining notes are on the crystal's structure and ground state.", "The gap in r²SCAN is typically 20 to 30% too narrow, by our tests."], "caution": "Some of these results are doubtful; see the notes after them.", "values": {"conductivity_W_per_m_K": null}, "structure": {"cell": {"a": 4.673, "c": 18.259}, "sites": [["Li", "2c", "1/3", "2/3", 0.25], ["Mg", "4e", 0, 0, 0.149], ["Mg", "4f", "1/3", "2/3", 0.5526], ["Ru", "4f", "1/3", "2/3", 0.1044], ["H", "2b", 0, 0, 0.25], ["H", "12k", 0.1653, 0.3306, 0.0515], ["H", "12k", 0.5007, 1.0014, 0.6596]], "relaxed_in": "r²SCAN", "starting_structure": "a calculated one from the Materials Cloud three-dimensional crystals database, as copied in the data set Massive Atomic Diversity"}, "ground_state": {"method": "r²SCAN", "program": "our DFT code", "energy_above_hull_meV_per_atom": 0, "magnetic_order": "none"}, "notes_on_the_results": {"notes": ["No conductivity was calculated, since the Boltzmann equation needs every phonon to be real.", "There are imaginary modes at 4 of the 4 wavevectors that were calculated. The lowest calculated mode is 175i cm⁻¹ at Γ. It has 100% of its kinetic energy on H, and moves the atoms mostly perpendicular to c. H moves furthest. So the crystal would distort at 0 K, unless zero-point motion prevents it. Heat can make such a structure stable, which harmonic phonons can't show."]}, "run_times": {"this_property": ["Our DFT code, r²SCAN single point (40 atoms, 72 k-points): 17 s on 4 vCPUs (AMD EPYC).", "Our DFT code, r²SCAN single point, 62 runs: from 10 s (40 atoms, 72 k-points) to 48 s (80 atoms, 36 k-points) on 16 vCPUs, summing to 33 min.", "Our DFT code, r²SCAN DFPT permittivity and Born charges with their ground state (40 atoms, 50 k-points, further k-points of its own for the field's response): 17 s on 16 vCPUs (AMD EPYC).", "phonopy, phonon spectrum and thermal properties from given force constants (40 atoms): 14 s on 4 vCPUs (AMD EPYC).", "phonopy, phonon density of states from given force constants (40 atoms): 6 s on 4 vCPUs (AMD EPYC).", "Together these used 8.9 vCPU-hours."]}}